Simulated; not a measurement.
{"formula": "Sr2Au4GaSn3", "space_group": "P-4m2", "property": "Mössbauer parameters", "of": {"nucleus": "119Sn"}, "method": {"name": "r²SCAN", "program": "dft", "known_error": "In our tests its isomer shifts missed 27 measured ones by 0.12 mm/s on average, and its splittings were typically a quarter off, and too large for tin(II)."}, "notes": ["The parameters are for atoms at rest. Velocities are for the γ ray of 23.87 keV. The splitting has the sign of eQVzz, for the excited level's tabulated quadrupole moment Q of −132 mb (Stone, IAEA, INDC(NDS)-0833, 2021). A site's number counts its element's sites in the structure's order.", "The isomer shift is against CaSnO₃ or SnO₂, from the density at the nucleus by a straight line that is fitted to the measured shifts of 27 sites. How well it ranks similar crystals hasn't been tested.", "Spin–orbit coupling is left out, which can move the gradients at and beside Au and Sn. In our tests it moved some heavy elements' by next to nothing, and Bi's in Bi₂Se₃ by over half."], "values": {"sites": {"Sn1": {"isomer_shift_mm_per_s": 1.95, "quadrupole_splitting_mm_per_s": 0.69, "Vzz_1e21_V_per_m2": -8.33, "asymmetry": 0, "Vzz_axis": "along c"}, "Sn2": {"isomer_shift_mm_per_s": 1.87, "quadrupole_splitting_mm_per_s": -0.19, "Vzz_1e21_V_per_m2": 2.23, "asymmetry": 0.33, "Vzz_axis": "along c (towards a neighbouring Au)"}}, "mean_isomer_shift_mm_per_s": 1.9}, "structure": {"cell": {"a": 4.65, "c": 11.182}, "sites": [["Sr", "2g", 0, 0.5, 0.2471], ["Au", "1a", 0, 0, 0], ["Au", "1b", 0.5, 0.5, 0], ["Au", "2g", 0, 0.5, 0.6263], ["Ga", "1c", 0.5, 0.5, 0.5], ["Sn", "1d", 0, 0, 0.5], ["Sn", "2g", 0, 0.5, 0.8669]], "relaxed_in": "r²SCAN", "starting_structure": "a calculated one from the Alexandria database"}, "ground_state": {"method": "r²SCAN", "program": "dft", "energy_above_hull_meV_per_atom": 9, "magnetic_order": "none"}, "notes_on_the_results": {"notes": ["At Sn2, a coarser mesh of k-points changes the quadrupole splitting by 0.02 mm/s.", "By Löwdin's projections, Sn1's valence shell holds 1.44 s and 2.82 p electrons, of which the p orbital along the axis of Vzz holds 1.05 electrons, and the two across it 0.88 each on average; Sn2's valence shell holds 1.47 s and 3.05 p electrons, of which the p orbital along the axis of Vzz holds 0.97 electrons, and the two across it 1.04 each on average. These counts move charge from anions to cations, so they compare only between sites with like neighbours, and to about 0.03 electron. In our tests an imbalance of under 0.2 electron followed the gradient poorly. In a few test crystals an s electron was worth about +3.6 mm/s of shift, and a p electron −0.4."]}, "run_times": {"this_property": ["r²SCAN single point with electric field gradients, 2 runs (10 atoms): 19 s (768 k-points) and 31 s (1,620 k-points) on 16 vCPUs (AMD EPYC).", "r²SCAN single point (10 atoms, 384 k-points): 47 s on 4 vCPUs (AMD EPYC).", "Together these used 16 vCPU-minutes."]}}